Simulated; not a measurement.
{"formula": "Sc2Ru2In", "space_group": "Immm", "property": "plasma frequency and Fermi velocity", "method": {"name": "r²SCAN", "program": "The DFT code and BoltzTraP2 26.3.1", "known_error": "In our tests on 28 metals, its plasma frequencies missed the measured ones by 13% in the median and were mostly too high, most of all in the magnets Fe and FeSn, at 1.7 and 2.6 times the measured."}, "notes": ["BoltzTraP2 interpolated the bands from 1024 irreducible k-points. The sums over the Fermi surface are at 300 K, without spin–orbit coupling. The plasma frequency is Drude's, unscreened. All electrons are taken to have one mean free path λ, which isn't calculated. Correlations that make electrons heavier are left out."], "structure": {"cell": {"a": 4.437, "b": 5.591, "c": 7.565}, "sites": [["Sc", "4i", 0, 0, 0.291], ["Ru", "4g", 0, 0.286, 0], ["In", "2b", 0, 0.5, 0.5]], "relaxed_in": "r²SCAN", "starting_structure": "a calculated one from the Alexandria database"}, "values": {"plasma_frequency_eV": 3.88, "rms_fermi_velocity_1e5_m_per_s": 4.78, "resistivity_times_mean_free_path_1e-16_ohm_m2": 16.6, "lowest_plasma_frequency_eV": 3.47, "highest_plasma_frequency_eV": 4.16, "resistivity_times_mean_free_path_along_best_axis_1e-16_ohm_m2": 15.2, "resistivity_times_mean_free_path_along_worst_axis_1e-16_ohm_m2": 18.4}, "ground_state": {"method": "r²SCAN", "program": "dft", "energy_above_hull_meV_per_atom": 100, "magnetic_order": "none"}, "notes_on_the_results": {"notes": ["The plasma frequency is 4.16 eV along b, 3.99 along a and 3.47 along c, with a root mean square of 3.88. On their own k-mesh, these sums have 0.47 states per eV and atom at the Fermi level.", "The resistivity times λ is 15.2 × 10⁻¹⁶ Ω m² along a, 16.5 along b and 18.4 along c, with a harmonic mean of 16.6."]}, "run_times": {"this_property": ["r²SCAN single point with band energies, 4 runs (5 atoms, 576 k-points): from 15 s (bands at 132 k-points) to 26 s (bands at 320 k-points) on 4 vCPUs (Intel Xeon), summing to 78 s.", "r²SCAN single point with band energies (5 atoms, 576 k-points, bands at 1,024 k-points): 13 s on 16 vCPUs (Intel Xeon).", "BoltzTraP2, band interpolation and Boltzmann transport, 3 runs (5 atoms): from 6 s (4 bands, 132 irreducible k-points) to 9 s (5 bands, 1,024 irreducible k-points) on 4 vCPUs (Intel Xeon), summing to 22 s.", "Together these used 10 vCPU-minutes."]}}